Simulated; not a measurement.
{"formula": "Zn2Ga3Al", "space_group": "P2_1/m", "property": "Bader charges", "method": {"name": "r²SCAN, with Bader's analysis of the density", "program": "our DFT code", "known_error": "In our tests on over 100 crystals, our DFT code's and VASP's mean charges of an element differed by 0.01 e in the median, and by about 0.3 e at most, in perchlorates, where our DFT code's match a calculation with all the electrons."}, "notes": ["Sites are numbered by element in the order of the structure's list, and are given only where an element's atoms differ by 0.05 e or more.", "A Bader charge is not an oxidation state: in a salt it's usually smaller, and in an alloy it also counts how the atoms share the space.", "Our own script averages the atoms' charges, and gives any maximum of the density on a bond between two like atoms of a non-metal or metalloid to those atoms.", "Electrons between the atoms, as in an electride, count as an atom's unless the density has a maximum there."], "caution": "The crystal's structure or ground state is in some doubt; see the notes after the results.", "structure": {"cell": {"a": 4.854, "b": 4.305, "c": 10.382, "beta": 93.28}, "sites": [["Zn", "2e", 0.0558, 0.25, 0.0724], ["Zn", "2e", 0.5814, 0.25, 0.4359], ["Ga", "2e", 0.0699, 0.25, 0.5676], ["Ga", "2e", 0.1199, 0.25, 0.823], ["Ga", "2e", 0.5422, 0.25, 0.1681], ["Al", "2e", 0.5993, 0.25, 0.702]], "relaxed_in": "r²SCAN", "starting_structure": "a calculated one from the Alexandria database"}, "values": {"mean_charges_e": {"Zn": -0.08, "Ga": -0.27, "Al": 0.98}, "charges_of_unlike_sites_e": {"Zn1": 0.08, "Zn2": -0.25, "Ga1": -0.17, "Ga2": -0.3, "Ga3": -0.35}, "mean_basin_volumes_Å3": {"Zn": 17.0, "Ga": 20.4, "Al": 13.0}}, "ground_state": {"method": "r²SCAN", "program": "our DFT code", "energy_above_hull_meV_per_atom": 70, "magnetic_order": "none"}, "notes_on_the_results": {"notes": ["The remaining notes are on the crystal's structure and ground state.", "The crystal's relaxation moved far from the starting structure."]}, "run_times": {"this_property": ["Our DFT code, r²SCAN single point with Bader charges (12 atoms, 432 k-points): 31 s on 16 vCPUs (Intel Xeon)."]}}